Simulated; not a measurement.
{"formula": "Lu2Sn2O7", "space_group": "Fd-3m", "property": "vacancy", "of": {"defect": "O vacancy", "site": ["O", "48f", 0.4098, 0.125, 0.125], "charge": 0}, "method": {"name": "r²SCAN supercell, relaxed in a fixed cell", "program": "dft", "known_error": "In 25 pure metals the vacancy's energy was 0.3 eV from the measured one on average and up to 1.1 eV off, and O's in twelve oxides 0.8 eV and up to 1.9; no alloy or metallic compound was checked, and of magnetic compounds only two oxides, whose O vacancies were 0.3 and 0.9 eV too high."}, "notes": ["It is in a supercell of 88 atoms that repeats every 10.3 Å.", "In the compound the chemical potential of O is at most its element's, and wherever it is lower, the vacancy costs less by as much.", "Only the neutral defect was calculated, though in a crystal with a gap a charged one may cost less.", "An element's sites are numbered in the order in which the structure lists them.", "The values leave out spin–orbit coupling.", "The remaining notes are on the crystal's structure and ground state.", "The gap in r²SCAN is typically 20 to 30% too narrow, by our tests."], "structure": {"origin_choice": 2, "cell": {"a": 10.3}, "sites": [["Lu", "16c", 0, 0, 0], ["Sn", "16d", 0.5, 0.5, 0.5], ["O", "8a", 0.125, 0.125, 0.125], ["O", "48f", 0.4098, 0.125, 0.125]], "relaxed_in": "r²SCAN", "starting_structure": "a calculated one from the Materials Project"}, "values": {"formation_energy_with_its_atom_put_in_its_element_eV": 3.85, "the_same_with_no_atom_moved_eV": 5.17, "element_as": "O₂ molecules", "change_of_net_moment_muB": 0.0}, "ground_state": {"method": "r²SCAN", "program": "dft", "energy_above_hull_meV_per_atom": 0, "magnetic_order": "none"}, "notes_on_the_results": {"notes": ["Of the sites that DFT relaxed, the cheapest is O2.", "Relaxing moves the nearest atoms: 2 Sn by 0.21 Å inwards on average. The only distance that shortens by 0.4 Å or more, to under 3.6 Å, is Sn–Sn, from 3.64 to 3.10 Å.", "The crystal's gap in r²SCAN is 3.47 eV, and the vacancy leaves 2.0 electrons in it, about 1.1 eV above the valence band.", "A learned potential (PET-OMat) gave DFT its first guess. It also pushed the atoms around this vacancy to look for other minima, and the lowest that it reached in that way led DFT to the same energy as another starting structure. A further site was relaxed only with that potential, which puts O1 higher, though it can misrank them."]}, "run_times": {"this_property": ["The learned potential PET-OMat, relaxations of a supercell with a vacancy (87 atoms, 2 defect positions): 54 s on 16 vCPUs (AMD EPYC).", "r²SCAN relaxation in a fixed cell, 3 runs (2×2×2 k-mesh): from 2.6 min (87 atoms, 6 steps) to 15 min (87 atoms, 10 steps) on 16 vCPUs (AMD EPYC), summing to 21 min.", "r²SCAN single point, 6 runs (87 atoms): from 27 s (2×2×2 k-mesh) to 4.5 min (2×2×2 k-mesh, spin-polarised) on 16 vCPUs (AMD EPYC), summing to 13 min.", "r²SCAN single point, 2 runs (22 atoms): 8 s (32 k-points) and 12 s (108 k-points) on 4 vCPUs (AMD EPYC).", "Together these used 9.1 vCPU-hours.", "Its runs, timed or not, include those on the perfect crystal, but not any shared ones behind its element's energy."]}}